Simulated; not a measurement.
{"formula": "AgZn6Al2", "space_group": "C2/m", "property": "optical response and colour of a metal", "method": {"name": "r²SCAN", "program": "dft", "known_error": "In our tests on 21 metals, its reflectance near 633 nm missed the measured one by 4 percentage points in the median, but by 19 to 28 in copper, TiN and AuAl₂, and in an earlier test by 38 in VN."}, "notes": ["The spectrum is that of independent particles, without local fields or spin–orbit coupling. The free electrons' damping isn't calculated, but taken as 0.1 eV. The transitions between bands are smeared by 0.1 eV, and their lifetimes, which would smooth peaks and dips, are left out.", "A reflectance is a flat surface's at normal incidence, and the colour is that of its mirror reflection in daylight. They and ε are means over polarisations. The film is free-standing and has that mean ε, and the sunlight is AM1.5G. The sphere is far smaller than the wavelength, and a value for a range is a mean over photon energy.", "The lowest plasmon is taken as the first energy at which ε₁ rises through zero with an ε₂ under 2, or under 5 if that zero is sharp. The strongest peak of energy loss can lie far higher. Over 8 eV ε₁ often grazes zero, so the plasmon can be many eV wide, and another zero could have counted. Its energy hasn't been tested against measurement."], "structure": {"cell": {"a": 6.956, "b": 11.529, "c": 4.135, "beta": 119.18}, "sites": [["Ag", "2a", 0, 0, 0], ["Zn", "4i", 0.3424, 0, 0.6731], ["Zn", "8j", 0.1587, 0.3462, 0.8335], ["Al", "4h", 0, 0.1485, 0.5]], "relaxed_in": "r²SCAN", "starting_structure": "a calculated one from the Alexandria database"}, "values": {"unscreened_plasma_energy_of_free_electrons_eV": 6.94, "least_unscreened_plasma_energy_over_polarisations_eV": 6.58, "polarisation_of_plasmon_and_onset": "in the direction in which the crystal conducts best", "lowest_plasmon_eV": 12.44, "interband_onset_eV": null, "reflectance_percent": {"450 nm": 70, "550 nm": 70, "633 nm": 69, "650 nm": 68}, "permittivity_at_633_nm": {"ε1": -5.1, "ε2": 44}, "interband_ε2": {"0.5 eV": 22, "0.75 eV": 12, "1 eV": 13, "1.25 eV": 20, "1.5 eV": 32, "2 eV": 43, "3 eV": 19, "5 eV": 3.0}, "plasmonic_quality_−ε1/ε2_at_633_nm": 0.11, "colour_CIELAB": {"L*": 87, "a*": -1, "b*": 0, "C*": 1}, "sunlight_absorbed_by_an_opaque_piece_percent": 31, "daylight_through_a_10_nm_film_percent": 10, "width_of_hyperbolic_range_eV": 0.0, "absorption_of_a_small_sphere_in_water_um2_per_um3": {"400 to 700 nm": 8.4, "700 to 1350 nm": 4.3}, "mean_interband_ε2_from_800_to_2500_nm": 18}, "ground_state": {"method": "r²SCAN", "program": "dft", "energy_above_hull_meV_per_atom": 45, "magnetic_order": "none"}, "notes_on_the_results": {"notes": ["The free electrons' plasma energy is 6.94 eV (7.3 at 28° from a, 6.9 at 57° from c and 6.6 along b). The plasmon is given for light polarised in the direction in which the crystal conducts best. With the transitions between bands, the lowest plasmon lies at 12.44 eV, where that polarisation's ε₁ rises through zero and ε₂, with the free electrons' part, is 0.77.", "Up to 8 eV, the mean ε₂ of the transitions between bands has a local peak of 44 at 1.9 eV. For light polarised in the direction in which the crystal conducts best, the ε₂ of the transitions between bands is already over 1 at 0.3 eV, the lowest energy that is looked at, so no onset is given. A clear window, in which it stays under 1 just above the plasmon, is looked for only where the plasmon lies under 5 eV.", "At 633 nm, by axis, ε is −15 + 31i at 21° from a, −10 + 49i along b and 10 + 53i at 50° from c. Depending on the polarisation, the reflectance runs from 66 to 70%, a contrast of 4 points.", "Between 0.5 and 5 eV, a small sphere of it in water absorbs with its most prominent peak at 1.18 eV, where its cross-section for each volume is 7.8 μm² per μm³ and ε is −3.7 + 9.1i for the polarisation that absorbs most. By 5 eV that cross-section has risen further, to 79. The sphere's plasmon needs ε₁ near −3.5 and a small ε₂.", "From 1.13 eV to 2.06 eV, ε₁ is negative for one polarisation and positive for another. But to count as hyperbolic it has to be larger in size than ε₂ in both, and no such range is 0.05 eV wide. Within that stretch it comes nearest at 1.85 eV, where ε is −13 + 33i at 23° from a and 19 + 47i at 53° from c."]}, "run_times": {"this_property": ["r²SCAN single point with independent-particle optics (9 atoms, 420 k-points, 94 bands, k·p interpolation between the k-points): 1.8 min on 4 vCPUs (AMD EPYC)."]}}